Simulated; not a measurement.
{"formula": "HfRuRh2B", "space_group": "P4/mmm", "property": "electric field gradients and quadrupole couplings", "method": {"name": "r²SCAN", "program": "dft", "known_error": "In our tests on 74 crystals, 83 quadrupole couplings of various elements lay typically 10% from the measured ones, and within 25% four times in five, though small ones can be far off."}, "notes": ["The gradients are for atoms at rest. Vzz is the tensor's principal value of largest size. A coupling is the size of eQVzz/h, for the isotope's tabulated quadrupole moment Q (Stone, IAEA, INDC(NDS)-0833, 2021).", "Spin–orbit coupling is left out, which can move the gradients at and beside Hf. In our tests it moved some heavy elements' by next to nothing, and Bi's in Bi₂Se₃ by over half."], "caution": "Some of these results are doubtful; see the notes after them.", "values": {"sites": {"Hf": {"Vzz_1e21_V_per_m2": 3.71, "asymmetry": 0.0, "isotope": "177Hf", "quadrupole_coupling_size_MHz": 303, "highest_NQR_line_MHz": 64.8}, "Ru": {"Vzz_1e21_V_per_m2": -6.1, "asymmetry": 0.0, "isotope": "101Ru", "quadrupole_coupling_size_MHz": 67.9, "highest_NQR_line_MHz": 20.4}, "Rh": {"Vzz_1e21_V_per_m2": 3.47, "asymmetry": 0.78}, "B": {"Vzz_1e21_V_per_m2": -0.16, "asymmetry": 0.0, "Vzz_axis": "along c (towards a neighbouring Ru)", "isotope": "11B", "quadrupole_coupling_size_MHz": 0.155, "highest_NQR_line_MHz": 0.077}}}, "structure": {"cell": {"a": 4.077, "c": 4.122}, "sites": [["Hf", "1a", 0, 0, 0], ["Ru", "1c", 0.5, 0.5, 0], ["Rh", "2e", 0, 0.5, 0.5], ["B", "1d", 0.5, 0.5, 0.5]], "relaxed_in": "r²SCAN", "starting_structure": "a calculated one from the Alexandria database"}, "ground_state": {"method": "r²SCAN", "program": "dft", "energy_above_hull_meV_per_atom": 66, "magnetic_order": "none"}, "notes_on_the_results": {"notes": ["By Löwdin's projections, B's p orbital along the axis of Vzz holds 0.88 electrons, and the two across it 0.87 each on average. These counts move charge from anions to cations, so they compare only between sites with like neighbours, and to about 0.03 electron. In our tests an imbalance of under 0.2 electron followed the gradient poorly.", "At Hf, Ru and Rh, a coarser mesh of k-points may change the gradient by up to a quarter, or by 0.04 × 10²¹ V/m² where it is small."]}, "run_times": {"this_property": ["r²SCAN single point with electric field gradients, 2 runs (5 atoms): 31 s (2,662 k-points) and 42 s (5,488 k-points) on 4 vCPUs (Intel Xeon).", "r²SCAN single point (5 atoms, 1,296 k-points): 16 s on 4 vCPUs (Intel Xeon).", "Together these used 5.9 vCPU-minutes."]}}